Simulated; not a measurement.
{"material": "amorphous Si₁O₁.₇₁N₀.₁₉ on monolayer WSe₂", "family": "amorphous insulators on monolayer channels", "design": {"channel": "WSe2", "host": "Si", "guest": null, "share": 0.3, "nitrogen": 0.1}, "what": "one periodic stack of amorphous Si₁O₁.₇₁N₀.₁₉ and monolayer WSe₂, with two interfaces", "formula": "W12H8N10O85Se24Si48", "method": "A stack is periodic, with one perfect trigonal prismatic sheet of 12 formula units between the two faces of a film of the insulator. The film was melted and quenched alone by the learned potential PET-MAD, with every mass set to 25 u, and four hydrogens on each face, which extra anions balance (two H₂O in an oxide). Restraints kept it within 21 Å, the anions apart, and each hydrogen on an anion near its face. That potential, with D3's dispersion, laid the sheet on the film and set the stack's height. Then r²SCAN+rVV10 relaxed its atoms for up to about eight steps at Γ, and r²SCAN at one other k-point lined up the sheet and the film's middle by the potentials at their atoms. The insulator's edges are medians over 6 cells of the glass alone, which PET-MAD quenched and r²SCAN relaxed. They are from PBE0 with 1/ε∞ of exact exchange, in one snapshot of PET-MAD's zero-point and 300 K vibrations. The sheet is cut from the 2H crystal, as r²SCAN+rVV10 relaxes that. Its edges are the free sheet's in HSE06, each moved as spin–orbit coupling moves r²SCAN's. The code is our DFT code, but for the crystal, the spin–orbit shifts and the glass's ε∞, which are VASP's.", "check_against_measurements": {"summary": "This method failed its check, against 20 barriers for holes by photoemission on MoS₂ and WS₂ of one or more layers. A change of insulator was 1.31 eV off (root mean square), where 0.5 was allowed and predicting no change gives 1.28. The values were 1.0 eV off, and the worst, one each of TiO₂ and ZnO, 2.5 eV. Three changes of channel on silica were 0.95 eV off, against 0.57. Six conduction edges by internal photoemission were from 0.4 eV too low to 1.4 eV too high. These figures are from before hydrogen was tethered to the anions in the melt. The channel's gap, which the barrier for electrons subtracts, is unchecked, as are the density, the permittivity and the bonds.", "properties": {}}, "caveats": ["The barriers rest on the dipoles of the film's faces, which the potential and the assumed amount of hydrogen set, and the standard errors leave that out. The potential feels no long-range field, and nothing keeps a film unpolarised. So a stack's barriers are for the film's middle, between faces whose own can differ by 2 eV. An insulator that is grown on a sheet may meet it quite differently, and its screening of the sheet's gap isn't included.", "A stack has a gap if r²SCAN gives it over 0.3 eV at its one k-point. The others are averaged in, and the mean is unsound if they are the majority.", "By our own rule, a cell is partly crystallised if its cations' strongest Bragg peak is over half a perfect crystal's. Glassy ones have 0.15 to 0.4 of it, and some lie between.", "The hybrid's gaps of these glasses can miss those of real films by about 2 eV either way. Silica's is 9.9 eV against a measured 8.9 (Afanas'ev and Stesmans, 2000).", "The quick quench leaves defects in some films, such as molecules of water, or silicon with under four anions."], "against_photoemission": "This very pair wasn't compared. In the check's SiO₂ on multilayer WSe₂, the insulator's conduction edge over the channel's valence edge is 0.41 eV below one group's measured value. Nitrogen moves the valence edge, and this design may miss by another amount.", "this_stack": {"electron_barrier_ev": 2.177, "hole_barrier_ev": 4.607, "r2scan_gap_at_one_k_point_ev": 2.263}, "mean_of_all_stacks": {"electron_barrier_ev": 2.07, "hole_barrier_ev": 4.713, "percent_with_a_gap": 100.0}, "partly_crystallised": false, "strongest_bragg_peak_of_the_cations": 0.193, "closest_pair_across_without_hydrogen": {"atoms": "Se–O", "angstrom": 3.05}, "hydrogens_on_no_anion": 0, "oxygens_with_two_or_more_hydrogens": 0, "silicons_with_under_four_anions": 2, "quench_ps": 14.4, "structure_from_learned_potential": {"lattice_angstrom": [[11.424, 0.0, 0.0], [-5.712, 9.894, 0.0], [0.0, 0.0, 28.123]], "sites_fractional": [["W", 0.1649, 0.6543, 0.0649], ["Se", 0.8334, 0.3222, 0.0066], ["Se", 0.8325, 0.3222, 0.1249], ["W", 0.3326, 0.9889, 0.0649], ["Se", 0.9979, 0.6542, 0.0062], ["Se", 0.9997, 0.6556, 0.1241], ["W", 0.1664, 0.1552, 0.0656], ["Se", 0.8317, 0.8219, 0.0063], ["Se", 0.833, 0.8213, 0.1251], ["W", 0.3324, 0.4883, 0.0656], ["Se", 0.9986, 0.1536, 0.0079], ["Se", 0.9997, 0.1554, 0.1251], ["W", 0.5001, 0.8222, 0.0655], ["Se", 0.1651, 0.4873, 0.0063], ["Se", 0.1656, 0.489, 0.1247], ["W", 0.4993, 0.3224, 0.0653], ["Se", 0.1657, 0.9883, 0.0059], ["Se", 0.1653, 0.9879, 0.1235], ["W", 0.666, 0.6552, 0.0657], ["Se", 0.3324, 0.322, 0.0062], ["Se", 0.3327, 0.3217, 0.1248], ["W", 0.8318, 0.9875, 0.0664], ["Se", 0.4993, 0.6551, 0.0064], ["Se", 0.499, 0.6552, 0.1247], ["W", 0.6663, 0.1556, 0.0656], ["Se", 0.3328, 0.8214, 0.0061], ["Se", 0.3319, 0.8212, 0.1236], ["W", 0.8319, 0.4885, 0.0656], ["Se", 0.5002, 0.1559, 0.0062], ["Se", 0.4988, 0.1553, 0.1242], ["W", 0.9981, 0.8212, 0.0651], ["Se", 0.666, 0.489, 0.0062], ["Se", 0.6655, 0.4883, 0.1249], ["W", 0.9991, 0.3219, 0.0659], ["Se", 0.6669, 0.9889, 0.0066], ["Se", 0.6653, 0.989, 0.1251], ["O", 0.3607, 0.8621, 0.6546], ["Si", 0.8379, 0.5513, 0.448], ["O", 0.119, 0.6603, 0.6529], ["N", 0.7729, 0.7191, 0.2563], ["Si", 0.189, 0.1631, 0.316], ["O", 0.2065, 0.8593, 0.2926], ["O", 0.8952, 0.6154, 0.3959], ["O", 0.1388, 0.8825, 0.6761], ["Si", 0.9013, 0.0291, 0.6497], ["O", 0.0196, 0.6646, 0.8167], ["O", 0.7503, 0.7985, 0.5353], ["O", 0.3526, 0.6456, 0.7417], ["O", 0.9211, 0.2473, 0.3289], ["O", 0.8761, 0.2517, 0.5932], ["O", 0.9882, 0.2622, 0.914], ["O", 0.4497, 0.0899, 0.6038], ["Si", 0.842, 0.8677, 0.5814], ["Si", 0.5364, 0.4239, 0.4531], ["O", 0.859, 0.2117, 0.8327], ["Si", 0.9732, 0.5633, 0.6759], ["O", 0.0965, 0.5075, 0.7599], ["Si", 0.4119, 0.7458, 0.3857], ["O", 0.941, 0.8644, 0.4037], ["O", 0.166, 0.7507, 0.4805], ["Si", 0.6355, 0.2176, 0.715], ["Si", 0.45, 0.3944, 0.3482], ["O", 0.2778, 0.0991, 0.5369], ["O", 0.1259, 0.3284, 0.8328], ["O", 0.4187, 0.0241, 0.336], ["O", 0.5823, 0.9444, 0.2905], ["O", 0.8231, 0.9816, 0.3207], ["O", 0.1525, 0.5276, 0.5164], ["Si", 0.6083, 0.8535, 0.6386], ["O", 0.7384, 0.3497, 0.8192], ["O", 0.003, 0.6254, 0.5551], ["Si", 0.6589, 0.3372, 0.3179], ["O", 0.4803, 0.2459, 0.8309], ["O", 0.239, 0.1086, 0.628], ["Si", 0.5653, 0.0652, 0.3157], ["Si", 0.2962, 0.0482, 0.5866], ["O", 0.9662, 0.7647, 0.3182], ["O", 0.5494, 0.6004, 0.7442], ["O", 0.2483, 0.1013, 0.7242], ["Si", 0.0626, 0.3858, 0.724], ["Si", 0.3087, 0.1224, 0.4792], ["O", 0.7155, 0.4814, 0.2914], ["Si", 0.8892, 0.6364, 0.5856], ["O", 0.3506, 0.3939, 0.7889], ["Si", 0.5279, 0.6214, 0.3703], ["O", 0.7273, 0.1854, 0.7516], ["Si", 0.9153, 0.1299, 0.2944], ["O", 0.4924, 0.6288, 0.8363], ["Si", 0.3873, 0.5893, 0.6096], ["Si", 0.1985, 0.032, 0.7765], ["N", 0.7667, 0.8771, 0.6328], ["O", 0.7178, 0.2647, 0.6643], ["N", 0.6709, 0.0776, 0.3625], ["O", 0.5128, 0.2974, 0.3387], ["O", 0.3308, 0.7641, 0.3419], ["O", 0.9345, 0.7997, 0.5917], ["Si", 0.6087, 0.358, 0.8002], ["N", 0.5807, 0.7953, 0.371], ["O", 0.4137, 0.5511, 0.6628], ["O", 0.379, 0.0249, 0.8904], ["O", 0.5635, 0.8019, 0.6924], ["Si", 0.8922, 0.7376, 0.3688], ["O", 0.6109, 0.9956, 0.631], ["Si", 0.0589, 0.0193, 0.4105], ["N", 0.5131, 0.542, 0.3132], ["O", 0.1667, 0.1367, 0.8042], ["Si", 0.4706, 0.6476, 0.7097], ["O", 0.0528, 0.8958, 0.2365], ["O", 0.2469, 0.6575, 0.8275], ["O", 0.5765, 0.5559, 0.4901], ["O", 0.2902, 0.3086, 0.3378], ["O", 0.7677, 0.3478, 0.3573], ["O", 0.1432, 0.7148, 0.9022], ["Si", 0.1034, 0.6253, 0.8543], ["N", 0.1144, 0.2831, 0.7359], ["O", 0.9784, 0.1051, 0.4167], ["O", 0.4998, 0.0847, 0.6977], ["Si", 0.6771, 0.6037, 0.2989], ["O", 0.0634, 0.8824, 0.7701], ["O", 0.1356, 0.0599, 0.36], ["O", 0.1112, 0.3057, 0.5612], ["O", 0.3116, 0.0069, 0.8027], ["O", 0.3216, 0.9945, 0.2139], ["Si", 0.0535, 0.7364, 0.7645], ["Si", 0.4841, 0.0152, 0.6459], ["O", 0.0159, 0.4672, 0.8675], ["O", 0.951, 0.6286, 0.7246], ["Si", 0.809, 0.2336, 0.3675], ["O", 0.3539, 0.0088, 0.466], ["O", 0.7414, 0.5726, 0.5611], ["O", 0.2291, 0.554, 0.6065], ["O", 0.5073, 0.7432, 0.6005], ["Si", 0.9174, 0.1699, 0.4514], ["O", 0.1531, 0.0495, 0.4557], ["N", 0.4078, 0.2782, 0.4655], ["Si", 0.4385, 0.0891, 0.8383], ["O", 0.2102, 0.8617, 0.3923], ["Si", 0.2779, 0.8598, 0.4444], ["O", 0.2598, 0.114, 0.2771], ["O", 0.3668, 0.5003, 0.5608], ["O", 0.8536, 0.1283, 0.2423], ["Si", 0.9526, 0.194, 0.5585], ["Si", 0.939, 0.7549, 0.2611], ["O", 0.9448, 0.5135, 0.4712], ["O", 0.0671, 0.1629, 0.2873], ["O", 0.0162, 0.0225, 0.6784], ["O", 0.6857, 0.4276, 0.4498], ["O", 0.3733, 0.5907, 0.3886], ["O", 0.9617, 0.6384, 0.2367], ["N", 0.972, 0.407, 0.6805], ["O", 0.2055, 0.7651, 0.7508], ["N", 0.8882, 0.1423, 0.5063], ["Si", 0.2104, 0.9673, 0.2544], ["Si", 0.0695, 0.6074, 0.5061], ["Si", 0.8556, 0.2653, 0.6498], ["Si", 0.9986, 0.3186, 0.8604], ["O", 0.5976, 0.3186, 0.7431], ["O", 0.8719, 0.2576, 0.4211], ["Si", 0.4955, 0.5296, 0.7962], ["O", 0.8412, 0.6756, 0.4789], ["N", 0.519, 0.4841, 0.399], ["O", 0.6283, 0.2056, 0.2853], ["O", 0.9443, 0.0525, 0.588], ["O", 0.8695, 0.1392, 0.6712], ["Si", 0.1884, 0.285, 0.7881], ["O", 0.8673, 0.5578, 0.636], ["Si", 0.2077, 0.4672, 0.5571], ["Si", 0.1637, 0.0347, 0.6765], ["O", 0.6148, 0.4977, 0.8102], ["O", 0.5785, 0.0845, 0.8281], ["Si", 0.719, 0.6477, 0.5149], ["Si", 0.2847, 0.876, 0.3414], ["O", 0.7369, 0.6843, 0.3509], ["Si", 0.7274, 0.2036, 0.8093], ["Si", 0.2354, 0.6498, 0.7698], ["O", 0.3882, 0.8125, 0.4327], ["Si", 0.2062, 0.8175, 0.6423], ["O", 0.2125, 0.8817, 0.59], ["Si", 0.6704, 0.9363, 0.338], ["H", 0.8952, 0.5486, 0.2464], ["H", 0.7565, 0.0749, 0.2402], ["H", 0.3199, 0.9169, 0.1997], ["H", 0.7346, 0.7076, 0.223], ["H", 0.9819, 0.1755, 0.9171], ["H", 0.2104, 0.8095, 0.8988], ["H", 0.4105, 0.6326, 0.8404], ["H", 0.4358, 0.065, 0.918]]}, "structure_after_r2scan": {"lattice_angstrom": [[11.424, 0.0, 0.0], [-5.712, 9.894, 0.0], [0.0, 0.0, 28.123]], "sites_fractional": [["W", 0.1679, 0.629, 0.0637], ["Se", 0.8351, 0.2963, 0.0046], ["Se", 0.8351, 0.2961, 0.1236], ["W", 0.3345, 0.9627, 0.0636], ["Se", 0.0004, 0.6277, 0.0044], ["Se", 0.0017, 0.6292, 0.1229], ["W", 0.1688, 0.1293, 0.0638], ["Se", 0.8339, 0.7957, 0.0046], ["Se", 0.8353, 0.7952, 0.1235], ["W", 0.3344, 0.4626, 0.0641], ["Se", 0.0008, 0.1277, 0.0057], ["Se", 0.0024, 0.1296, 0.1235], ["W", 0.502, 0.7965, 0.0643], ["Se", 0.1681, 0.4625, 0.0044], ["Se", 0.1679, 0.4628, 0.1234], ["W", 0.5015, 0.2968, 0.0638], ["Se", 0.1679, 0.9622, 0.004], ["Se", 0.1668, 0.9618, 0.1223], ["W", 0.668, 0.6291, 0.0641], ["Se", 0.3347, 0.2965, 0.0043], ["Se", 0.3348, 0.2957, 0.1234], ["W", 0.8343, 0.9618, 0.0645], ["Se", 0.5013, 0.6296, 0.0048], ["Se", 0.5013, 0.6292, 0.1235], ["W", 0.6692, 0.1296, 0.064], ["Se", 0.3355, 0.7958, 0.0046], ["Se", 0.3341, 0.7961, 0.1232], ["W", 0.8343, 0.4622, 0.064], ["Se", 0.5024, 0.1298, 0.0046], ["Se", 0.502, 0.13, 0.1228], ["W", 0.0009, 0.7951, 0.0634], ["Se", 0.6684, 0.4632, 0.0045], ["Se", 0.6678, 0.4624, 0.1236], ["W", 0.0016, 0.2964, 0.0641], ["Se", 0.6686, 0.9625, 0.0048], ["Se", 0.6683, 0.9632, 0.1239], ["O", 0.3561, 0.8697, 0.6562], ["Si", 0.8365, 0.5595, 0.4484], ["O", 0.1159, 0.6668, 0.652], ["N", 0.7732, 0.7265, 0.2566], ["Si", 0.1921, 0.1697, 0.3168], ["O", 0.2063, 0.8687, 0.2943], ["O", 0.8955, 0.6237, 0.3967], ["O", 0.131, 0.8862, 0.6752], ["Si", 0.8962, 0.0344, 0.6503], ["O", 0.0216, 0.67, 0.8169], ["O", 0.7455, 0.8035, 0.536], ["O", 0.3438, 0.6396, 0.7396], ["O", 0.9214, 0.2531, 0.3293], ["O", 0.8715, 0.2562, 0.5928], ["O", 0.9948, 0.2668, 0.9137], ["O", 0.4469, 0.099, 0.6065], ["Si", 0.8371, 0.8731, 0.582], ["Si", 0.5346, 0.4303, 0.4528], ["O", 0.8611, 0.2205, 0.833], ["Si", 0.9713, 0.5695, 0.6757], ["O", 0.0909, 0.51, 0.76], ["Si", 0.4112, 0.7528, 0.3863], ["O", 0.9415, 0.8718, 0.4039], ["O", 0.166, 0.7553, 0.4817], ["Si", 0.6366, 0.2262, 0.7158], ["Si", 0.4518, 0.4018, 0.3487], ["O", 0.2826, 0.1129, 0.5374], ["O", 0.1276, 0.3361, 0.8315], ["O", 0.4199, 0.0323, 0.3382], ["O", 0.5803, 0.9512, 0.2918], ["O", 0.8224, 0.9876, 0.3211], ["O", 0.1469, 0.5322, 0.5194], ["Si", 0.6033, 0.8587, 0.6394], ["O", 0.7379, 0.3574, 0.8204], ["O", 0.0006, 0.6338, 0.5561], ["Si", 0.6614, 0.3461, 0.3188], ["O", 0.4793, 0.2501, 0.8322], ["O", 0.2319, 0.1135, 0.6275], ["Si", 0.5658, 0.0733, 0.3171], ["Si", 0.2951, 0.057, 0.587], ["O", 0.9652, 0.7695, 0.3182], ["O", 0.5504, 0.6092, 0.7453], ["O", 0.2464, 0.1047, 0.7233], ["Si", 0.0595, 0.39, 0.7236], ["Si", 0.3097, 0.1282, 0.4794], ["O", 0.717, 0.4898, 0.2923], ["Si", 0.8854, 0.643, 0.5863], ["O", 0.3502, 0.3963, 0.7866], ["Si", 0.5257, 0.6284, 0.37], ["O", 0.7335, 0.1991, 0.7516], ["Si", 0.9164, 0.1358, 0.2948], ["O", 0.484, 0.6289, 0.8364], ["Si", 0.3869, 0.5936, 0.6102], ["Si", 0.1984, 0.0371, 0.7759], ["N", 0.7615, 0.8826, 0.6334], ["O", 0.7154, 0.2724, 0.6644], ["N", 0.6725, 0.0853, 0.3634], ["O", 0.5158, 0.3059, 0.3402], ["O", 0.3301, 0.7719, 0.3428], ["O", 0.9299, 0.8057, 0.5927], ["Si", 0.6068, 0.3634, 0.8016], ["N", 0.5795, 0.8019, 0.3712], ["O", 0.4208, 0.5557, 0.6623], ["O", 0.3784, 0.0229, 0.8888], ["O", 0.5576, 0.8068, 0.6932], ["Si", 0.892, 0.7449, 0.3687], ["O", 0.6064, 0.001, 0.6319], ["Si", 0.0613, 0.0258, 0.4108], ["N", 0.5135, 0.5489, 0.3135], ["O", 0.1656, 0.1415, 0.8032], ["Si", 0.4696, 0.6511, 0.7097], ["O", 0.0539, 0.9082, 0.2381], ["O", 0.2471, 0.6611, 0.8265], ["O", 0.5726, 0.5598, 0.491], ["O", 0.2919, 0.3151, 0.339], ["O", 0.7703, 0.3561, 0.358], ["O", 0.1469, 0.7222, 0.9019], ["Si", 0.1057, 0.6311, 0.8547], ["N", 0.1125, 0.2876, 0.7348], ["O", 0.9837, 0.1143, 0.4168], ["O", 0.5018, 0.0903, 0.6999], ["Si", 0.6781, 0.6116, 0.2992], ["O", 0.0637, 0.887, 0.7701], ["O", 0.1407, 0.0655, 0.3608], ["O", 0.1079, 0.3105, 0.5639], ["O", 0.3132, 0.0136, 0.8014], ["O", 0.321, 0.9964, 0.2147], ["Si", 0.0537, 0.7409, 0.7646], ["Si", 0.4809, 0.0218, 0.6477], ["O", 0.0192, 0.4733, 0.8683], ["O", 0.9501, 0.6337, 0.7248], ["Si", 0.811, 0.2413, 0.3681], ["O", 0.3536, 0.0127, 0.4685], ["O", 0.738, 0.5784, 0.5616], ["O", 0.2275, 0.5557, 0.6097], ["O", 0.5024, 0.7492, 0.601], ["Si", 0.9209, 0.1777, 0.4514], ["O", 0.1531, 0.053, 0.4567], ["N", 0.4086, 0.2812, 0.4628], ["Si", 0.4391, 0.0931, 0.8376], ["O", 0.21, 0.8686, 0.3939], ["Si", 0.2778, 0.8652, 0.4456], ["O", 0.2645, 0.1229, 0.2777], ["O", 0.3632, 0.5062, 0.5609], ["O", 0.859, 0.1358, 0.2423], ["Si", 0.9499, 0.1991, 0.5587], ["Si", 0.9397, 0.7647, 0.2609], ["O", 0.9419, 0.5205, 0.4725], ["O", 0.0683, 0.168, 0.2892], ["O", 0.0111, 0.028, 0.679], ["O", 0.6846, 0.4356, 0.4499], ["O", 0.3714, 0.5974, 0.3886], ["O", 0.9679, 0.6537, 0.2353], ["N", 0.9702, 0.4133, 0.6797], ["O", 0.2046, 0.7679, 0.7499], ["N", 0.891, 0.1465, 0.5061], ["Si", 0.2115, 0.9751, 0.255], ["Si", 0.0664, 0.6136, 0.5074], ["Si", 0.8521, 0.2717, 0.6493], ["Si", 0.002, 0.3247, 0.8609], ["O", 0.5963, 0.3249, 0.7442], ["O", 0.876, 0.2664, 0.4215], ["Si", 0.4922, 0.5332, 0.7963], ["O", 0.8387, 0.6832, 0.4796], ["N", 0.519, 0.4936, 0.3994], ["O", 0.629, 0.2134, 0.2865], ["O", 0.9397, 0.0571, 0.5886], ["O", 0.8656, 0.1458, 0.6712], ["Si", 0.1872, 0.2898, 0.787], ["O", 0.8636, 0.5639, 0.6365], ["Si", 0.2036, 0.4718, 0.5594], ["Si", 0.158, 0.0392, 0.6761], ["O", 0.6115, 0.5026, 0.8114], ["O", 0.5803, 0.0919, 0.8265], ["Si", 0.7153, 0.6529, 0.5154], ["Si", 0.285, 0.8846, 0.3428], ["O", 0.7372, 0.6928, 0.3512], ["Si", 0.7303, 0.2133, 0.8096], ["Si", 0.2322, 0.6512, 0.7691], ["O", 0.3885, 0.8185, 0.4338], ["Si", 0.2026, 0.8244, 0.642], ["O", 0.2126, 0.8902, 0.5896], ["Si", 0.6704, 0.9438, 0.3386], ["H", 0.9046, 0.5608, 0.2426], ["H", 0.7626, 0.0855, 0.2379], ["H", 0.3197, 0.9171, 0.2022], ["H", 0.735, 0.7261, 0.2241], ["H", 0.99, 0.1811, 0.9178], ["H", 0.2136, 0.8171, 0.8992], ["H", 0.4022, 0.6322, 0.8415], ["H", 0.4346, 0.0545, 0.9169]]}, "definitions": "The barrier for holes is the channel's valence edge less the insulator's, and that for electrons is the insulator's conduction edge less the channel's. By our own rule, the glass's valence edge passes over one filled level for every 20 anions, which in oxides usually puts it 0.2 to 0.7 eV under the highest, and with nitrogen can put it further. Its conduction edge passes over up to as many empty levels that are spread over fewer than ten atoms.", "run_times": ["r²SCAN and HSE06 on the channel in our DFT code, 2 runs (3 to 12 atoms): 24 to 45 s each on 16 vCPUs (AMD EPYC, Intel Xeon).", "melt, quench and vibrations of the glass with PET-MAD, 6 runs (119 atoms): 1,652 to 2,579 s each on 4 vCPUs (AMD EPYC).", "r²SCAN relaxation of the glass in our DFT code, 6 runs (119 atoms): 101 to 241 s each on 16 vCPUs (AMD EPYC, Intel Xeon).", "levels of the glass in our DFT code, once with HSE06 and twice with dielectric-dependent PBE0, 6 runs (119 atoms): 208 to 285 s each on 16 vCPUs (AMD EPYC).", "melt and quench of the film with PET-MAD, 16 runs (151 atoms): 2,203 to 2,420 s each on 4 vCPUs (AMD EPYC).", "relaxation of the sheet on the film with PET-MAD and D3, 16 runs (187 atoms): 458 to 989 s each on 4 vCPUs (AMD EPYC).", "r²SCAN+rVV10 relaxation of the stack in our DFT code, 16 runs (187 atoms): 73 to 184 s each on 16 vCPUs (AMD EPYC, Intel Xeon)."]}